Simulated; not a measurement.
{"formula": "Zn2TeSe", "space_group": "P3m1", "property": "point defect", "of": {"defect": "N on Te's site"}, "method": {"name": "r²SCAN+rVV10 supercell at one k-point, searched from several starting structures in PBEsol, corrected for its size, and set against HSE06's band edges", "program": "VASP 6.6.1, with our DFT code for the band edges and the permittivity, and pydefect 0.10.1 for the correction", "known_error": "Twenty-four acceptors' levels were 0.26 eV from measured ones on average, and mostly too deep; formation energies were 0.5 eV off for Schottky and Frenkel pairs, nearly all in halides, and a like calculation of neutral oxygen vacancies was 0.8 eV off."}, "notes": ["Charges from +1 to −1 were calculated, in a supercell of 48 atoms whose images lie 10.7 Å apart. There, at one mean-value k-point, away from Γ, VASP relaxed eight defect structures with PBEsol, and then, with r²SCAN+rVV10, the best at each charge that the defect held. A relaxation stops, often at its first step in the second functional, once it is predicted to gain under 4 meV more in the first or 8 meV in the second, and that gain is counted. One that runs out of steps may have up to 50 meV left. The size correction (after Kumagai and Oba) uses a static permittivity of 9.7 to 10.1 by axis.", "N₂ is taken as no richer than at 1000 K and 1 bar, and all else is at 0 K.", "Only the nearest neighbours are listed, so longer bonds may be left out.", "The remaining notes are on the crystal's structure and ground state.", "Without spin–orbit coupling, a narrow gap in r²SCAN+rVV10 of a compound of Sb, Te, Hg or Tl can be too wide as well as too narrow.", "With spin–orbit coupling a gap in r²SCAN+rVV10 is usually too narrow, so it needn't be nearer the real one than the gap without."], "caution": "Some of these results are doubtful; see the notes after them.", "values": {"host_band_gap_eV": 1.5, "stable_charges": [0, -1], "transition_levels": [{"charges": "0/-1", "above_valence_band_eV": 0.08, "below_conduction_band_eV": 1.42, "kind": "shallow acceptor"}], "formation_energy_with_fermi_level_at_valence_band_top_eV": {"0": 2.06, "-1": 2.14}, "formation_energy_with_fermi_level_in_mid_gap_eV": 1.39, "growth_for_these_energies": {"favours_the_defect": "most", "chemical_potentials_from_elements_at_0_K_eV": {"N": -1.03, "Te": -1.07}, "in_equilibrium_with": ["the phases into which the crystal would decompose, in its place", "N₂ gas at 1000 K and 1 bar", "elemental Zn", "solid ZnTe from the Materials Project"]}}, "structure": {"cell": {"a": 4.139, "c": 6.809}, "sites": [["Zn", "1a", 0, 0, 0], ["Zn", "1b", "1/3", "2/3", 0.4679], ["Te", "1a", 0, 0, 0.613], ["Se", "1b", "1/3", "2/3", 0.1092]], "relaxed_in": "r²SCAN+rVV10", "starting_structure": "a calculated one from the Alexandria database"}, "ground_state": {"method": "r²SCAN+rVV10", "program": "our DFT code", "energy_above_hull_meV_per_atom": 36, "magnetic_order": "none"}, "notes_on_the_results": {"notes": ["Aligned by the mean electrostatic potential, HSE06's valence-band top lies 0.26 eV below r²SCAN+rVV10's, and its conduction-band bottom 0.25 eV above r²SCAN+rVV10's, whose gap is 0.99 eV with the supercell's settings. These values leave out spin–orbit coupling, which narrows the ground state's gap by 0.26 eV. Unless it is said below, a deep level stays put while those edges move, so its depth changes by that edge's shift.", "The level (0/−1) is shallow: no deeper state of its hole was found by a search that began in PBEsol, and a hydrogen-like model with a calculated band mass of 0.56 free-electron masses binds it by roughly 0.079 eV.", "At a charge of −1, it has 4 Zn at 1.96 to 1.99 Å, where Te had 4 Zn at 2.59 to 2.63 Å.", "These energies put the crystal 36 meV per atom above its competing phases of other formulas, so it is taken as level with them, which narrows the chemical potentials' range or fixes them.", "The remaining notes are on the crystal's structure and ground state.", "Another structure of this formula, one from Alexandria in space group I-42d, lies 22 meV per atom below the crystal."]}, "run_times": {"this_property": ["Our DFT code, r²SCAN single point, 2 runs (4 atoms): 5 s (144 k-points) and 7 s (450 k-points) on 4 vCPUs (AMD EPYC).", "Our DFT code, r²SCAN single point with band energies, 2 runs (4 atoms, 144 k-points): 5 s (bands at 4 k-points) and 9 s (bands at 82 k-points) on 4 vCPUs (AMD EPYC).", "Our DFT code, HSE06 single point (4 atoms, 196 k-points): 19 s on 16 vCPUs (AMD EPYC).", "Our DFT code, r²SCAN single point with band energies (4 atoms, 240 k-points, bands at 4 k-points): 5 s on 4 vCPUs (AMD EPYC).", "Our DFT code, r²SCAN DFPT Γ-point phonons, permittivity and Born charges with their ground state (4 atoms, 288 k-points, 972-point k-mesh for the density and further k-points of its own for the field's response): 25 s on 16 vCPUs (AMD EPYC).", "pydefect, finite-size charge corrections, 7 runs: 2 s each on 4 vCPUs (AMD EPYC), summing to 14 s.", "Its runs, timed or not, include those on the perfect crystal, and any on an element, but not those behind its hull of competing phases."]}}